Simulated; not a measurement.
{"formula": "SrMg4Ga2", "space_group": "Cmmm", "property": "surface energy and work function", "of": {"face": "(0 0 1)", "terminations": ["SrMg2, with Mg2Ga2 at 2.28 Å beneath it as cut", "Mg2Ga2, with SrMg2 at 2.28 Å beneath it as cut"]}, "method": {"name": "r²SCAN on a slab", "program": "our DFT code", "known_error": "In our r²SCAN tests, work functions were 0.2 eV too low on average and up to 0.7 (37 faces of 16 crystals), and five elements' mean surface energies within 21% of measurement; compounds' are untested."}, "notes": ["The surface stress is rough: in our test on one face of a metal, it went from 0.8 to 1.9 N/m with the mesh and the thickness.", "The cut breaks 16.5 Mg–Mg (3.20 to 3.22 Å), 11.0 Sr–Ga (3.46 Å), 5.5 Mg–Ga (2.80 Å) and 5.5 Sr–Mg (3.67 Å) bonds per nm², for the two new faces together.", "The slab's two sides differ, so its energy and stress are their means, and any pair of numbers is in the order of the terminations.", "The slab is bare and stoichiometric. A learned potential (PET-OMat) chose its cut and starting positions, from which r²SCAN relaxed it, with its middle held. A reconstruction may have been missed, and no other thickness was tried."], "structure": {"cell": {"a": 4.556, "b": 16.008, "c": 4.556}, "sites": [["Sr", "2a", 0, 0, 0], ["Mg", "4i", 0, 0.3202, 0], ["Mg", "4j", 0, 0.1794, 0.5], ["Ga", "4j", 0, 0.4214, 0.5]], "relaxed_in": "r²SCAN", "starting_structure": "a calculated one from the Alexandria database", "slab": {"atoms": 21, "thickness_A": 13.7, "surface_cell": {"a": 4.56, "b": 8.32, "gamma": 105.9}}}, "values": {"mean_surface_energy_J_per_m2": 0.94, "work_function_eV": [3.2, 4.24], "mean_tensile_surface_stress_averaged_over_directions_N_per_m": 0.2, "outer_atoms_move_out_from_slab_middle_A": [{"Sr": -0.25, "Mg": -0.09}, {"Mg": 0.06, "Ga": -0.02}]}, "ground_state": {"method": "r²SCAN", "program": "our DFT code", "energy_above_hull_meV_per_atom": 7, "magnetic_order": "none"}, "repeats": [{"of": "a slab", "report": ["VASP repeated this slab, with its atoms where our DFT code left them. Its figures, with our DFT code's in brackets, are: surface energy 0.94 J/m² (0.94 J/m²); surface stress 0.2 N/m (0.2 N/m); work function 3.21 and 4.25 eV (3.20 and 4.24 eV).", "Its runs were for 2 slabs together."]}], "notes_on_the_results": {"notes": ["Another cut of this face gives 0.93 J/m²."]}, "run_times": {"this_property": ["The learned potential PET-OMat, first guess at the structure, which DFT may not use (7 atoms): 12 s on 4 vCPUs (AMD EPYC).", "The learned potential PET-OMat, screening and relaxations of candidate slabs, 3 runs (at most 112 atoms): from 32 s (1 face) to 2.9 min (13 faces) on 16 vCPUs, summing to 4.1 min.", "Our DFT code, r²SCAN relaxation in a fixed cell, 5 runs (cell with vacuum): from 12 s (14 atoms, 64 k-points, 4 steps) to 88 s (21 atoms, 64 k-points, 5 steps) on 16 vCPUs, summing to 3.8 min.", "Our DFT code, r²SCAN single point, 10 runs: from 13 s (7 atoms, 1,296 k-points) to 99 s (28 atoms, 54 k-points, cell with vacuum) on 16 vCPUs, summing to 7.2 min.", "Together these used 4.0 vCPU-hours.", "These runs were for 5 cuts of its faces together."]}}